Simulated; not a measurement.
{"formula": "Y2Rh2Cu15", "space_group": "R-3m", "property": "relaxed structure and formation energy", "method": {"name": "r²SCAN", "program": "dft", "known_error": "On alloys and other crystals with few anions or none in our tests, it missed measured formation enthalpies by 0.05 eV per atom and volumes by 1.5% on average. Its competing phases and elements may have used any of our builds. Put on one zero, their energies agreed within 0.13 meV per atom in nine of ten, but about one magnetic run in fifty ended in another state."}, "notes": ["A learned potential took the relaxation's first steps, and DFT finished it. No distortion of lower symmetry was looked for, except any that an order of spins or orbitals brings, so the crystal may be unstable against one.", "The hull is built from a list of measured and predicted phases of these elements, in the same method. Most of those were relaxed by a learned potential and then loosely by DFT, which in a few left the potential's cell as it was.", "In our tests the cohesive energies of 22 transition metals missed by 0.4 eV per atom on average, and a compound carries its elements' errors in proportion.", "The states at the Fermi level are averaged over about 0.1 eV.", "A label such as Cu1 counts that element's sites, in the structure's order.", "The formation energy is relative to hcp Y (ferromagnetic in r²SCAN, unlike the real metal; the moments lower that metal by about 40 meV per Y atom), fcc Rh and fcc Cu.", "Our list of phases has no other structure of this formula, so none was compared."], "structure": {"cell": {"a": 8.529, "c": 12.261}, "sites": [["Y", "6c", 0, 0, 0.3345], ["Rh", "6c", 0, 0, 0.1053], ["Cu", "9d", 0.5, 0, 0.5], ["Cu", "18f", 0.2923, 0, 0], ["Cu", "18h", 0.1651, 0.8349, 0.4842]], "relaxed_in": "r²SCAN", "before_relaxation": {"source": "a calculated one from the Alexandria database", "space_group": "R-3m", "cell": {"a": 8.62, "c": 12.441}, "sites": [["Y", "6c", 0, 0, 0.3342], ["Rh", "6c", 0, 0, 0.1052], ["Cu", "9d", 0.5, 0, 0.5], ["Cu", "18f", 0.2929, 0, 0], ["Cu", "18h", 0.165, 0.835, 0.4834]]}}, "values": {"formation_energy_eV_per_atom": -0.163, "energy_above_hull_meV_per_atom": 37, "cohesive_energy_eV_per_atom": 4.24, "band_gap_eV": 0.0, "states_at_fermi_level_per_eV_per_atom": 0.42, "unenhanced_sommerfeld_coefficient_mJ_per_K2_per_mol_of_atoms": 0.99, "density_g_per_cm3": 8.62, "volume_Å3_per_atom": 13.55, "magnetic_order": "none", "dimensions_of_bonding": 3, "is_polar": false, "nearest_neighbours_Å": {"Cu–Cu": 2.41, "Rh–Cu": 2.57, "Y–Rh": 2.81}, "neighbours": {"Y": "1 Rh at 2.81 Å and 18 Cu at 3.03 to 3.30 Å", "Rh": "12 Cu (3 at 2.57, 3 at 2.66 and 6 at 2.81 Å), 1 Rh at 2.58 Å and 1 Y at 2.81 Å", "Cu1": "8 Cu (4 at 2.41 and 4 at 2.48 Å), 2 Rh at 2.57 Å and 2 Y at 3.21 Å [icosahedron]", "Cu2": "8 Cu at 2.41 to 2.58 Å, 2 Rh at 2.81 Å and 2 Y at 3.03 Å [distorted icosahedron]", "Cu3": "8 Cu at 2.47 to 2.58 Å, 1 Rh at 2.66 Å and 3 Y (1 at 3.05, 1 at 3.11 and 1 at 3.30 Å)"}, "lowest_mixture_of_other_formulas": [{"formula": "YRhCu4", "space_group": "Cmmm", "share_of_atoms": 0.632, "formation_energy_eV_per_atom": -0.317, "structure_is_by_analogy": true}, {"formula": "Cu", "share_of_atoms": 0.368}], "energy_above_that_mixture_meV_per_atom": 37}, "notes_on_the_results": {"notes": ["No lower state came from starting with parallel or opposed spins."]}, "run_times": {"relaxation_and_ground_state": ["The learned potential PET-MAD, first guess at the structure, which DFT may not use (19 atoms): 9 s on 4 vCPUs (AMD EPYC).", "r²SCAN single point, 7 runs (19 atoms): from 28 s (112 k-points, light settings) to 1.9 min (112 k-points, spin-polarised, light settings) on 4 vCPUs (Intel Xeon), summing to 6.8 min.", "r²SCAN single point, 4 runs: from 19 s (19 atoms, 400 k-points) to 37 s (38 atoms, 4×4×4 k-mesh, spin-polarised, light settings) on 16 vCPUs, summing to 1.9 min.", "r²SCAN relaxation (19 atoms, 175 k-points, 5 steps): 16 s on 16 vCPUs (Intel Xeon).", "r²SCAN single point with band energies (19 atoms, 196 k-points, bands at 110 k-points): 65 s on 16 vCPUs (Intel Xeon).", "Together these used 80 vCPU-minutes."]}}